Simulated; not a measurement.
{"formula": "Ta12Cr", "space_group": "R-3m", "property": "Bader charges", "method": {"name": "r²SCAN, with Bader's analysis of the density", "program": "our DFT code", "known_error": "In our tests on over 100 crystals, our DFT code's and VASP's mean charges of an element differed by 0.01 e in the median, and by about 0.3 e at most, in perchlorates, where our DFT code's match a calculation with all the electrons."}, "notes": ["Sites are numbered by element in the order of the structure's list, and are given only where an element's atoms differ by 0.05 e or more.", "A Bader charge is not an oxidation state: in a salt it's usually smaller, and in an alloy it also counts how the atoms share the space.", "Our own script averages the atoms' charges, and gives any maximum of the density on a bond between two like atoms of a non-metal or metalloid to those atoms.", "Electrons between the atoms, as in an electride, count as an atom's unless the density has a maximum there.", "The values leave out spin–orbit coupling.", "The remaining notes are on the crystal's structure and ground state.", "r²SCAN puts the magnetic metals Cr, Fe and Co too low in energy beside many of their compounds, so one that has been made can seem unstable, most of all where that element is among its competing phases."], "structure": {"cell": {"a": 5.425, "c": 27.686}, "sites": [["Ta", "6c", 0, 0, 0.1674], ["Ta", "6c", 0, 0, 0.3521], ["Ta", "6c", 0, 0, 0.4542], ["Ta", "18h", 0.1665, 0.8335, 0.7405], ["Cr", "3a", 0, 0, 0]], "relaxed_in": "r²SCAN", "starting_structure": "a calculated one from the Open Quantum Materials Database"}, "values": {"mean_charges_e": {"Ta": 0.04, "Cr": -0.45}, "charges_of_unlike_sites_e": {"Ta1": 0.31, "Ta2": 0.56, "Ta3": 0.09, "Ta4": -0.25}, "mean_basin_volumes_Å3": {"Ta": 18.4, "Cr": 14.4}}, "ground_state": {"method": "r²SCAN", "program": "our DFT code", "energy_above_hull_meV_per_atom": 100, "magnetic_order": "none"}, "run_times": {"this_property": ["Our DFT code, r²SCAN single point with Bader charges (13 atoms, 400 k-points): 2.1 min on 4 vCPUs (Intel Xeon)."]}}